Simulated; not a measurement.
{"formula": "Ni2Bi3Te", "space_group": "C2/m", "property": "orbital make-up of the electronic states", "method": {"name": "r²SCAN, with Löwdin's projections of the states", "program": "our DFT code", "known_error": "In our tests on 61 crystals, our DFT code and VASP agreed within 0.05 eV on a centre and 1 point on a share nine times in ten, but another choice of orbitals often changes a share by 10 to 60% of itself, and typically moves a centre by 0.1 eV, or by 0.3 for an early metal's d and 0.7 for a metal's p."}, "notes": ["Our DFT code projects the states on free atoms' orbitals, made orthogonal by Löwdin's method, and our own script averages over energy, so counts and shares are approximate.", "A shell's centre is the mean energy of the middle 80% of its filled states, over all its element's atoms, and its marks are the means around their 10% and 90% points. Its count includes its share of the bonds, so a formally empty shell has one too.", "Energies are from the Fermi level, and states are counted down to −12 eV, or −17 for Bi 6s, Bi 6p, Te 5s and Te 5p. A shell may have gaps between its marks, so its centre is a mean and needn't be a level. Weight in a distant band can pull a mark far out, and the centre too.", "Densities of states are of both spins, and are converged to about 5%, except beside narrow peaks and in dips. Those at the Fermi level are averaged over about 0.1 eV, so beside a steep edge they take in its tail.", "The rest of the states lies in shells that aren't named, such as most elements' outer s, or in no orbital, as between the atoms. Most metals' empty p shells aren't projected on, so their neighbours' counts and shares take in part of that weight.", "These states are calculated without spin–orbit coupling, which would split Bi 6p and Te 5p."], "values": {"filled_shells": {"Ni 3d": {"electrons_per_atom": 8.9, "centre_eV": -1.99, "lower_mark_eV": -3.3, "upper_mark_eV": -1.0}, "Bi 6s": {"electrons_per_atom": 1.9, "centre_eV": -10.97, "lower_mark_eV": -12.8, "upper_mark_eV": -6.0}, "Bi 6p": {"electrons_per_atom": 3.1, "centre_eV": -3.07, "lower_mark_eV": -6.9, "upper_mark_eV": -0.7}, "Te 5s": {"electrons_per_atom": 1.9, "centre_eV": -11.83, "lower_mark_eV": -13.2, "upper_mark_eV": -6.9}, "Te 5p": {"electrons_per_atom": 4.2, "centre_eV": -3.72, "lower_mark_eV": -5.9, "upper_mark_eV": -1.0}}, "states_at_the_fermi_level_per_eV_per_atom": 0.38, "mean_states_per_eV_per_atom_in_ranges_from_the_fermi_level": {"−1.5 to 0 eV": 0.86, "−0.3 to 0 eV": 0.49, "0 to 0.3 eV": 0.39, "0 to 1.5 eV": 0.48}, "shares_at_the_fermi_level_percent": {"Bi 6p": 42, "Ni 3d": 35, "Te 5p": 14, "Bi 6s": 3, "Te 5s": 1, "the rest": 5}, "states_at_the_fermi_level_per_eV_per_atom_of_its_element": {"Ni 3d": 0.4, "Bi 6s": 0.023, "Bi 6p": 0.32, "Te 5s": 0.024, "Te 5p": 0.31}}, "structure": {"cell": {"a": 16.019, "b": 3.932, "c": 11.437, "beta": 126.48}, "sites": [["Ni", "4i", 0.2243, 0, 0.0565], ["Ni", "4i", 0.2458, 0, 0.5725], ["Bi", "4i", 0.1467, 0, 0.7703], ["Bi", "4i", 0.4213, 0, 0.0744], ["Bi", "4i", 0.4063, 0, 0.5614], ["Te", "4i", 0.181, 0, 0.2482]], "relaxed_in": "r²SCAN", "starting_structure": "a calculated one from the Alexandria database"}, "ground_state": {"method": "r²SCAN", "program": "our DFT code", "energy_above_hull_meV_per_atom": 79, "magnetic_order": "none"}, "notes_on_the_results": {"notes": ["Within 1.5 eV of the Fermi level the density of states, per eV and atom and averaged over about 0.1 eV, is highest (1.91) at the lower end of that range. Within 1.5 eV of the Fermi level it is lowest (0.37) at +0.10 eV."]}, "run_times": {"this_property": ["Our DFT code, r²SCAN single point with density of states (12 atoms, 10×10×10 k-mesh, 18×18×18 k-mesh for the density of states): 9.6 min on 16 vCPUs (Intel Xeon)."]}}